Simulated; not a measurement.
{"formula": "Y2Ru3Ge", "space_group": "R-3m", "property": "magnetocrystalline anisotropy and orbital moments", "method": {"name": "r²SCAN with spin–orbit coupling, in the projected form, by second variation, summed by tetrahedra, without the spins' canting", "program": "dft", "known_error": "On 20 ferromagnetic metals in our tests, given their measured structures and orders, it had the measured easy direction for 16 and the anisotropy constant within a factor of two for 10, but another order can reverse its sign. r²SCAN has no unique form for spins that can tilt. On 60 random magnets with small cells, in the DFT code but with smearing, older PAW data and coarser k-meshes, the spin–orbit part in its multicollinear form, which we trust less, differed from the projected form's by a median of 21%, and had the other sign for 6."}, "notes": ["The anisotropy field is 2K/M, the magnetic hardness is √(K/μ₀M²), and the bound on the energy product is for a coercivity as large as that field.", "The anisotropy is for 0 K, and includes the dipolar energy. We haven't tested the orbital moments against measurements.", "The remaining notes are on the crystal's structure and ground state.", "r²SCAN can give a metal moments that are too large, or that the real one lacks, and can choose the wrong order."], "caution": "The crystal's structure or ground state is in some doubt; see the notes after the results.", "structure": {"cell": {"a": 5.437, "c": 12.531}, "sites": [["Y", "6c", 0, 0, 0.3752], ["Ru", "9d", 0.5, 0, 0.5], ["Ge", "3a", 0, 0, 0]], "relaxed_in": "r²SCAN", "starting_structure": "a calculated one from the Alexandria database"}, "values": {"anisotropy_constant_MJ_per_m3": 1.55, "anisotropy_energy_meV_per_magnetic_atom": 0.34, "easy_axis": "c", "direction_is_clear_of_the_k_point_error": true, "anisotropy_field_T": 17, "magnetic_hardness_parameter": 6.11, "bound_on_the_energy_product_kJ_per_m3": 10, "spin_magnetisation_T": 0.23, "orbital_moments_μB": {"spins along c": {"Y": -0.008, "Ru": 0.062}, "spins along a": {"Y": -0.009, "Ru": 0.055}}}, "ground_state": {"method": "r²SCAN", "program": "dft", "energy_above_hull_meV_per_atom": 85, "magnetic_order": "ferromagnetic", "kind_of_order_is_decided_in_this_method": false}, "notes_on_the_results": {"notes": ["Spin–orbit coupling is added to the collinear state by second variation. In r²SCAN the spin moments within atomic spheres are Y −0.12, Ru 0.83 μB.", "The easy axis is c. Spins at right angles to it, along a, cost 0.344 meV per magnetic atom more, so K = 1.55 MJ/m³, to within about 0.08 from the k-points and how they are summed.", "In meV per magnetic atom, the energy along a less that along c is made of +0.339 from spin–orbit coupling in second variation with smearing, +0.009 from removing the smearing and −0.004 from the dipolar fields between the atoms (without a sample's shape). Half the change in each element's spin–orbit energy is Y −0.045, Ru +0.363, Ge −0.007. That splits what two elements cause together equally between them, and would add up to the first part if second order were exact.", "Orbital moments are means over a site's atoms, projected on orthogonalised (Löwdin) atomic orbitals, in second variation, and positive where parallel to the atom's spin.", "The dipolar part is summed over the spin density of the run without spin–orbit coupling. It leaves out each atom's field on itself, taking an atom to be all the points that lie nearest to it.", "In its projected form, r²SCAN sees the spin density only along the direction that is being tested, so a tilt of the spins away from that direction has no exchange field. Symmetry lets the spins cant when they lie along some of these directions. The projected form leaves out the energy of that canting, which can exceed the whole anisotropy, and reverse its sign.", "The finest k-mesh has 2,744 points. The directions' energies are summed on it by tetrahedra, which have no smearing but converge more slowly with the k-mesh. The density, the spin and orbital moments and the elements' shares have a Gaussian smearing of 0.1 eV. The PAW data and the cutoff, of 495 eV, are the defaults of the DFT code.", "The remaining notes are on the crystal's structure and ground state.", "The magnetic order is undecided, since the lowest states are too close to rank with confidence.", "The ground state leaves out spin–orbit coupling, which is strong on Ru, and can change or remove the moments, and with them the order and any gap."]}, "run_times": {"this_property": ["r²SCAN single point (6 atoms, 7×7×7 k-mesh, spin-polarised): 12 s on 4 vCPUs (Intel Xeon).", "NumPy and SciPy, dipolar sum over the spin density: 3 s on 4 vCPUs (Intel Xeon).", "r²SCAN single point with force-theorem magnetic anisotropy, continued from the converged state (6 atoms, 7×7×7 k-mesh, 14×14×14 k-mesh for the non-self-consistent bands, spin-polarised): 2.0 min on 4 vCPUs (Intel Xeon).", "Together these used 9.2 vCPU-minutes."]}}